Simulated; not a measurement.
{"step": "SiH2CH3* → CH3* + SiH2*", "face": "CoSi(100)", "about": "Part of a network of reactions for the thermal atomic layer deposition of CoSi on itself. The slab was cut from the crystal at rev-vdW-DF2's lattice (a = 4.419 Å), and is 7.5 Å thick, with its lowest 50% of atoms held and Co and Si outermost. In rev-vdW-DF2 it had the lowest surface energy, by only 1 to 3%, of 29 endings of 6 low-index faces that aren't polar, each in its smallest cell, at chemical potentials midway between those of the film's equilibria with its two neighbouring solids. In rev-vdW-DF2's tests of this slab with Cl, CO and an adatom, a finer k-mesh than the energies' moved an energy of adsorption by up to 0.008 eV (0.5%), a wider cell (where the site was the same) by 0.005 eV (0.3%), and more held layers by 0.01 eV (0.7%), where the percentages are of those energies' mean size. The clean slab has no moment in rev-vdW-DF2, but r²SCAN+rVV10 has a magnetic state that is 20 meV an atom lower, which isn't used.", "method": "Plane-wave PAW DFT in our DFT code. rev-vdW-DF2 made the structures and vibrations, from starts that learned potentials proposed, and r²SCAN+rVV10, optB88-vdW and RPBE are single points on those structures. optB88-vdW is close kin to rev-vdW-DF2, so their agreement shows little, and RPBE has no dispersion, so it binds large fragments too weakly. A star marks what is adsorbed. Each fragment is alone in its cell on a clean face, where a film that grows is crowded and rough. Energies are electronic, with no zero-point energy unless they say so. The slab is Co48Si48, with its lowest 48 atoms held, in a cell of 1.17 nm² by 25 Å, with a dipole correction. Its k-mesh is 2×2 shifted for structures and 3×3 for energies, which are extrapolated from a Gaussian smearing of 0.2 eV. Each energy had a search for lower electronic states. rev-vdW-DF2's also tested for a magnet, and the other methods have spin only where it found one. Wavenumbers are with the slab held still, so by the reduced mass the stretch of a bond to one of its atoms is too low, by up to about half where that atom is much the lighter. Reactants and products are each at their lowest found, and apart, from runs that aren't among those timed here. Atoms count as bonded within 1.22 times the sum of their covalent radii plus 0.1 Å, and hollows of different stacking aren't told apart.", "search": "The learned potential PET-MAD began 18 scans and 40 guesses with the bonds half made, and refined the lowest, which it also tried at 24 other places. Another learned potential climbed from 32 copies of the lowest tops. DFT tried 3 of the lowest paths, and a lower one may exist. Moves between sites and conformers are taken to be faster than the step. One calculator jumped between all these structures, which is the likely cause of any warning on its trajectory's energy.", "known_errors": ["Against 15 barriers of small molecules on Ru, Rh, Ir and NiAl, derived from measurements (three are those of functionals that match molecular beams, one of them RPBE), the mean absolute error was 0.41 eV (46% of the mean size) in rev-vdW-DF2, 0.50 (55%) in r²SCAN+rVV10, 0.35 (39%) in optB88-vdW and 0.16 (18%) in RPBE. On average rev-vdW-DF2 put the 7 from the gas 0.56 eV (77%) too low, the 5 splittings on the surface 0.29 eV (31%) too low and the 3 recombinations 0.28 eV (22%) too high. In rev-vdW-DF2, 29 differences between them of over 0.2 eV (0.87 on average) were 58% off, and 86% had the right sign. So rev-vdW-DF2 missed our pass mark (0.2 eV and 25%, with differences under 50% off and 85% right in sign). RPBE met it. Trends between faces are barely tested. No measured case had a halogen, a precursor or a large ligand, or was on Mo or a silicide.", "A random 162 steps were searched again on PET-MAD alone, about three times as hard and from another seed. In rev-vdW-DF2 its top was over 0.1 eV lower (about 14% of a typical barrier) in 24, and that much higher in 11. Only 10 of the lower ones were converged saddles that lead to the products, and those were at most 0.5 eV lower.", "As a test of the program alone, VASP made r²SCAN+rVV10 single points on the same structures for 1099 steps of smaller fragments without spin. Its barriers differed from our DFT code's by a mean 0.004 eV (0.6% of their mean size), and by at most 0.03."], "outcome": "The top is a saddle that was converged on DFT's forces, with a negative curvature along its mode. DFT relaxations from its two sides gave the structures before and after it. Those could stop at 0.05 eV/Å, so either may be a shelf and no true minimum.", "top_above_the_reactants_eV": {"rev-vdW-DF2": 0.82, "r²SCAN+rVV10": 0.82, "optB88-vdW": 0.93, "RPBE": 0.99, "range": "0.17 eV, 19% of their mean size (0.11 eV without RPBE)"}, "reaction_energy_eV": {"rev-vdW-DF2": 0.24, "r²SCAN+rVV10": 0.14, "optB88-vdW": 0.29, "RPBE": 0.36, "range": "0.22 eV, 85% of their mean size (0.15 eV without RPBE)", "signs": "agree"}, "rates": {"about": "By transition-state theory, at kT/h over the highest in free energy of the top and the two sides, with no tunnelling, diffusion or count of equivalent paths. Where two fragments meet, a constant is per site, and is to be multiplied by both coverages. The adsorbate's atoms vibrate harmonically on a rigid slab, with imaginary modes and those under 50 cm⁻¹ raised to that, which understates the entropy of what is loosely bound.", "°C": [200, 300, 400], "forward": {"rev-vdW-DF2_zero_point_change_to_the_top_eV": -0.07, "rev-vdW-DF2_prefactor_over_the_top_at_300_°C_per_s": "6.6e+11", "log10_rate_constant_per_s": {"rev-vdW-DF2": [3.8, 5.2, 6.2], "r²SCAN+rVV10": [3.9, 5.3, 6.3], "optB88-vdW": [2.7, 4.3, 5.4], "RPBE": [2.0, 3.7, 5.0], "range": [1.9, 1.6, 1.3], "range_without_RPBE": [1.2, 1.0, 0.9]}}, "backward": {"rev-vdW-DF2_zero_point_change_to_the_top_eV": -0.03, "rev-vdW-DF2_prefactor_over_the_top_at_300_°C_per_s": "3.2e+12", "log10_rate_constant_per_s": {"rev-vdW-DF2": [6.7, 7.7, 8.4], "r²SCAN+rVV10": [5.6, 6.8, 7.7], "optB88-vdW": [6.1, 7.2, 8.0], "RPBE": [6.1, 7.2, 8.0], "range": [1.1, 0.9, 0.7], "range_without_RPBE": [1.1, 0.9, 0.7]}}}, "in_rev-vdW-DF2": {"apart": {"SiH2CH3*": "Si to 2 Co and 2 Si; H to 1 Co", "CH3*": "C to 1 Co and 1 Si; H to 1 Co", "SiH2*": "Si to 2 Co and 1 Si; H to 1 Co"}, "along_the_path": {"before": {"eV_against_the_top_on_the_structures_mesh": -0.77, "parting_C1–Si5_Å": 1.9, "bonded": "Si to 2 Co and 2 Si; H to 1 Co"}, "top": {"eV_against_the_top_on_the_structures_mesh": 0.0, "parting_C1–Si5_Å": 2.31, "bonded": "C to 1 Co and 1 Si; H to 1 Co (×2); Si to 2 Co and 3 Si"}, "after": {"eV_against_the_top_on_the_structures_mesh": -0.52, "parting_C1–Si5_Å": 3.3, "bonded": "C to 1 Co and 1 Si; H to 1 Co (×2); Si to 2 Co and 1 Si"}}, "at_the_top": {"bonds_to_the_slab_Å": {"C1–Co(s)": [2.23], "C1–Si(s)": [2.25], "H3–Co(s)": [1.7], "Si5–Co(s)": [2.23, 2.26], "Si5–Si(s)": [2.66, 2.66, 2.81], "H7–Co(s)": [1.6]}, "own_bonds_Å": {"C1–H2": 1.1, "C1–H3": 1.19, "C1–H4": 1.11, "C1–Si5": 2.31, "Si5–H6": 1.49, "Si5–H7": 1.75}, "bader_charge_e": -0.13, "bader_charges_e": {"C1": -0.62, "H2": 0.05, "H3": 0.0, "H4": 0.04, "Si5": 1.45, "H6": -0.63, "H7": -0.43}, "work_function_eV": {"clean": 4.79, "with_it": 4.43}, "d_band_centre_of_the_bonded_atoms_when_clean_eV": -1.15, "largest_move_of_a_slab_atom_Å": 0.21, "wavenumbers_cm-1": "221i 192 201 236 290 355 384 488 564 610 652 829 895 1224 1312 1505 1596 2065 2123 2878 2988", "structure_Å": "C1 0.00 0.00 1.83; H2 0.84 -0.23 2.51; H3 0.11 1.17 1.68; H4 -0.92 0.00 2.45; Si5 -1.06 -1.97 1.25; H6 -0.68 -2.63 2.53; H7 -2.71 -1.51 1.61; Si(s) 1.03 -0.87 0.03; Co(s) -0.02 1.24 -0.02; Co(s) -0.52 -2.45 -0.85; Si(s) -1.64 -0.16 -0.82; Si(s) -2.14 -4.05 -0.01; Co(s) -2.98 -1.81 0.06"}}, "run_times": ["a search for a fragment's poses with the learned potential PET-MAD (103 atoms): 288 s on 16 vCPUs (AMD EPYC).", "a search for a step's saddles with the learned potential PET-MAD (103 atoms): 1,510 s on 16 vCPUs (AMD EPYC).", "rev-vdW-DF2 search for a saddle and its ends in our DFT code, with the learned potential PET-MAD choosing the steps (103 atoms): 1,144 s on 16 vCPUs (AMD EPYC).", "rev-vdW-DF2 relaxation of a slab in our DFT code (96 atoms): 26 s on 16 vCPUs (AMD EPYC).", "rev-vdW-DF2 single point on a slab in our DFT code, with a search for lower electronic states, 3 runs (96 to 103 atoms): 18 to 631 s each on 16 vCPUs (AMD EPYC).", "r²SCAN+rVV10 single point on a slab in our DFT code, with a search for lower electronic states, 2 runs (96 to 103 atoms): 173 to 241 s each on 16 vCPUs (AMD EPYC).", "optB88-vdW single point on a slab in our DFT code, with a search for lower electronic states, 2 runs (96 to 103 atoms): 42 to 71 s each on 16 vCPUs (AMD EPYC).", "RPBE single point on a slab in our DFT code, with a search for lower electronic states, 2 runs (96 to 103 atoms): 36 to 59 s each on 16 vCPUs (AMD EPYC).", "searches for saddles and their ends with a learned potential, and not DFT (103 atoms): 19 s on one shared H100.", "rev-vdW-DF2 force constants of an adsorbate by finite differences in our DFT code, 2 runs (103 atoms): 331 to 598 s each on 16 vCPUs (AMD EPYC)."]}